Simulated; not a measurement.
{"conductor": "Ru (hcp)", "boundary": "(41-51) twin boundary", "disorientation_deg": 26, "series": ["The resistance of grain boundaries in Ru (hcp): twins by 180° about the boundary's normal", "The resistance of the (41-51) twin boundary in hcp conductors"], "method": "Landauer transmission at zero bias between two semi-infinite perfect crystals, from plane-wave PAW DFT in our DFT code, in r²SCAN, PBEsol and LAK (the meta-GGA of Lebeda, Aschebrock and Kümmel), all on one structure. The junction's potential comes from a slab of 192 atoms, with about 15 Å or more of each crystal, k-points that span 38 Å or more, a Gaussian smearing of 0.1 eV and no search for lower electronic states. Each crystal's potential comes from a bulk run of its own. The plane waves fade out smoothly around 450 eV in r²SCAN, 360 eV in PBEsol and 570 eV in LAK. The conductance per area, G, is averaged over the electrons' energies at 300 K, with the atoms at rest, and is summed over 321 inequivalent k-points in r²SCAN, which the program refined. With G₁ and G₂ the perfect crystals' ballistic conductances, the specific resistance is 1/G − (1/G₁ + 1/G₂)/2, a formula that takes the arriving electrons' directions to be randomised. 1 fΩ m² is 10⁻¹⁵ Ω m². In r²SCAN, PBEsol and LAK we left out the program's second self-consistent run, at 300 K and on refined k-points.", "structure_found_by": "The clean boundary is flat, ordered and at 0 K. 1,691 trials on interatomic potentials, ranked by the learned potential PET-MAD, proposed its forms. r²SCAN relaxed the best in a periodic bicrystal, whose boundaries are about 13 Å apart, and this is the lowest that ended soundly, or the simplest that ties with it. It was then set between two perfect crystals at r²SCAN's lattice, which were held at the offset of that bicrystal's grains, and r²SCAN relaxed the 19 Å between them again, in a slab with about 7 Å or more of each.", "tests": "On 15 ordered grain boundaries in 11 conductors, 25 Å of each crystal in the slab changed the resistance by at most 0.5%. Relaxing a region about 10 Å thicker around each of those boundaries changed its resistance by at most 2%. As a second code, SIESTA with TBtrans repeated 200 of our smaller ordered boundaries in PBEsol, on the same structures and by the same formula. Of those, 95 had a guest, and 183 were drawn at random. It gave no result on 2 more. Our DFT code's whole resistance differed from SIESTA's by a median 1.3%, and by at most 20%.", "lab_check": "This method missed its lab check. As a share of what measured polycrystals show for each boundary crossed, which is itself uncertain by up to twofold, the median resistance of clean coincidence boundaries was about 90% in Al, 20% in Cu and 20% in Ni. Against less certain measurements it was about 50% in Au and 80% in Mo. Aluminium's coherent twin resisted 9 times as much as in its one measurement, in each of two programs. Earlier studies by this method missed too, as real boundaries in bulk metals resisted more than the calculated ones.", "results": {"r²SCAN": {"specific_resistance_fOhm_m2": 0.759, "conductance_per_fOhm_m2": 0.6931, "perfect_crystal's_ballistic_conductance_per_fOhm_m2": 1.46, "percent_of_channels_reflected": 52.6, "program's_estimate_of_the_k_sum's_error_in_the_conductance_percent": 0.8}, "PBEsol": {"specific_resistance_fOhm_m2": 0.759, "conductance_per_fOhm_m2": 0.6918, "perfect_crystal's_ballistic_conductance_per_fOhm_m2": 1.46, "percent_of_channels_reflected": 52.5, "program's_estimate_of_the_k_sum's_error_in_the_conductance_percent": 0.8}, "LAK": {"specific_resistance_fOhm_m2": 0.771, "conductance_per_fOhm_m2": 0.6883, "perfect_crystal's_ballistic_conductance_per_fOhm_m2": 1.47, "percent_of_channels_reflected": 53.1, "program's_estimate_of_the_k_sum's_error_in_the_conductance_percent": 0.9}}, "range_across_methods_as_percent_of_their_mean": 1.6, "resistivity_that_one_such_boundary_across_a_line_every_10_nm_would_add_uOhm_cm": {"r²SCAN": 7.59, "PBEsol": 7.59, "LAK": 7.71}, "copper_calculated_likewise": {"boundary": "Σ5 (210)[001] symmetric tilt boundary", "specific_resistance_fOhm_m2": {"r²SCAN": 0.142, "PBEsol": 0.14, "LAK": 0.146}, "this_boundary's_over_that": {"r²SCAN": 5.3, "PBEsol": 5.4, "LAK": 5.3}}, "the_boundary": {"about": "In r²SCAN, for the clean boundary in the periodic bicrystal. A bond joins atoms within 3.24 Å. An atom is disturbed if its neighbours lie, as a root mean square, over a tenth of the shortest bond from their places in either grain.", "lattice_constants_A": [2.704, 2.704, 4.262], "energy_J_m2": 2.239, "excess_volume_A3_per_A2": 0.33, "repeat's_area_A2": 53.2, "the_boundary's_plane_is": "no mirror or glide plane", "disturbed_atoms_per_nm2": 33.8, "net_bonds_missing_per_nm2": 18.8, "shortest_distances_A": {"bicrystal": {"Ru–Ru": 2.31}, "bulk": {"Ru–Ru": 2.64}}}, "its_electrons": {"method": "r²SCAN", "percent_reflected_at_0.15_eV_below_the_Fermi_level_at_it_and_0.15_eV_above": [53, 53, 53], "least_and_most_Bader_charge_e": {"between_the_crystals": {"Ru": [-0.03, 0.03]}, "in_the_lower_crystal": {"Ru": 0.0}}}, "structure": {"repeat_in_the_plane_A": [[5.0477, 0.0, 0.0], [1.471, 10.5386, 0.0]], "lower_crystal": {"fills_the_heights_below_A": 3.515, "vectors_A": [[5.0477, 0.0, 0.0], [1.471, 10.5386, 0.0], [1.4486, 2.2263, 0.5074]], "atoms_A": [["Ru", 4.56, 7.762, 6.433], ["Ru", 2.036, 7.589, 7.194]]}, "atoms_between_A": [["Ru", 3.462, 2.547, 3.642], ["Ru", 3.839, 7.17, 3.897], ["Ru", 4.911, 4.769, 4.152], ["Ru", 5.285, 9.4, 4.402], ["Ru", 1.314, 6.997, 4.651], ["Ru", 0.221, 1.094, 4.915], ["Ru", 2.759, 9.227, 5.157], ["Ru", 1.663, 3.317, 5.419], ["Ru", 2.743, 0.921, 5.671], ["Ru", 3.119, 5.536, 5.92], ["Ru", 4.189, 3.146, 6.192], ["Ru", 4.558, 7.761, 6.414], ["Ru", 5.645, 5.358, 6.693], ["Ru", 6.014, 9.997, 6.929], ["Ru", 2.035, 7.583, 7.175], ["Ru", 0.943, 1.698, 7.44], ["Ru", 3.492, 9.827, 7.694], ["Ru", 2.392, 3.914, 8.004], ["Ru", 3.467, 1.513, 8.199], ["Ru", 3.846, 6.114, 8.461], ["Ru", 4.92, 3.726, 8.774], ["Ru", 5.276, 8.333, 8.943], ["Ru", 1.318, 5.965, 9.233], ["Ru", 0.222, 0.058, 9.459], ["Ru", 2.738, 8.162, 9.648], ["Ru", 1.667, 2.256, 10.013], ["Ru", 4.212, 10.442, 10.219], ["Ru", 3.093, 4.499, 10.525], ["Ru", 4.191, 2.081, 10.772], ["Ru", 4.543, 6.691, 10.985], ["Ru", 6.005, 8.998, 11.313], ["Ru", 5.638, 4.364, 11.357], ["Ru", 1.948, 6.587, 11.901], ["Ru", 3.493, 8.764, 12.053], ["Ru", 1.029, 0.615, 12.092], ["Ru", 2.462, 2.851, 12.486], ["Ru", 3.569, 0.395, 13.039], ["Ru", 5.044, 2.643, 13.171], ["Ru", 1.297, 8.43, 13.603], ["Ru", 5.008, 6.158, 13.655], ["Ru", 3.882, 8.567, 14.322], ["Ru", 3.388, 4.042, 14.443], ["Ru", 2.379, 6.369, 14.638], ["Ru", 1.888, 1.709, 14.798], ["Ru", 0.852, 4.145, 15.128], ["Ru", 1.996, 10.074, 15.374], ["Ru", 4.447, 1.885, 15.611], ["Ru", 5.595, 7.775, 15.992], ["Ru", 4.49, 10.235, 16.149], ["Ru", 4.161, 5.616, 16.441], ["Ru", 3.047, 7.98, 16.691], ["Ru", 2.675, 3.36, 16.87], ["Ru", 1.625, 5.754, 17.181], ["Ru", 1.232, 1.157, 17.407], ["Ru", 5.212, 3.533, 17.63], ["Ru", 6.312, 9.473, 17.91], ["Ru", 3.758, 1.332, 18.188], ["Ru", 4.859, 7.228, 18.467], ["Ru", 3.79, 9.648, 18.673], ["Ru", 3.419, 4.995, 18.939], ["Ru", 2.333, 7.408, 19.219], ["Ru", 1.954, 2.781, 19.447], ["Ru", 0.893, 5.174, 19.71], ["Ru", 0.518, 0.556, 19.954], ["Ru", 4.478, 2.951, 20.214], ["Ru", 5.582, 8.872, 20.466], ["Ru", 3.04, 0.732, 20.715], ["Ru", 4.135, 6.637, 20.976], ["Ru", 3.058, 9.042, 21.228], ["Ru", 2.686, 4.413, 21.481], ["Ru", 1.612, 6.813, 21.731], ["Ru", 1.234, 2.185, 21.984], ["Ru", 5.21, 4.584, 22.237], ["Ru", 6.304, 10.499, 22.498]], "upper_crystal": {"fills_the_heights_above_A": 22.621, "vectors_A": [[-5.0477, 0.0, 0.0], [-1.471, -10.5386, 0.0], [-1.4486, -2.2263, 0.5074]], "atoms_A": [["Ru", 1.959, 2.776, 19.45], ["Ru", 4.483, 2.95, 20.211]]}}, "run_times": ["r²SCAN relaxation between two leads, in our DFT code (130 atoms): 20 s on one H200.", "r²SCAN transmission in our DFT code (192 atoms): 2,213 s on 32 vCPUs (AMD EPYC).", "PBEsol transmission in our DFT code (192 atoms): 6,714 s on 32 vCPUs (Intel Xeon).", "LAK transmission in our DFT code (192 atoms): 2,955 s on 32 vCPUs (AMD EPYC)."]}